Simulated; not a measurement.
{"formula": "BaCaMoF7", "space_group": "P2_1/c", "property": "Bader charges", "method": {"name": "r²SCAN+U (U = 2.7 eV on Mo), with Bader's analysis of the density", "program": "our DFT code", "known_error": "In our tests on over 100 crystals, our DFT code's and VASP's mean charges of an element differed by 0.01 e in the median, and by about 0.3 e at most, in perchlorates, where our DFT code's match a calculation with all the electrons."}, "notes": ["A Bader charge is not an oxidation state: in a salt it's usually smaller, and in an alloy it also counts how the atoms share the space.", "Our own script averages the atoms' charges, and gives any maximum of the density on a bond between two like atoms of a non-metal or metalloid to those atoms.", "The remaining notes are on the crystal's structure and ground state.", "The gap in r²SCAN+U may be too narrow, but a U on Mo or W can also open a gap in a crystal that is really a metal.", "r²SCAN+U can choose the wrong magnetic order, or give one to a crystal that really has none."], "caution": "The crystal's structure or ground state is in some doubt; see the notes after the results.", "structure": {"cell": {"a": 5.709, "b": 10.952, "c": 9.654, "beta": 90.91}, "sites": [["Ba", "4e", 0.2264, 0.1512, 0.4772], ["Ca", "4e", 0.198, 0.5724, 0.3594], ["Mo", "4e", 0.3063, 0.6558, 0.704], ["F", "4e", 0.0053, 0.7432, 0.7758], ["F", "4e", 0.086, 0.5177, 0.1476], ["F", "4e", 0.1581, 0.508, 0.602], ["F", "4e", 0.2137, 0.7361, 0.519], ["F", "4e", 0.3869, 0.1067, 0.8908], ["F", "4e", 0.4139, 0.5577, 0.8746], ["F", "4e", 0.4891, 0.6928, 0.2749]], "relaxed_in": "r²SCAN+U (U = 2.7 eV on Mo)", "starting_structure": "a calculated one from the Alexandria database"}, "values": {"mean_charges_e": {"Ba": 1.76, "Ca": 1.69, "Mo": 2.15, "F": -0.8}, "mean_basin_volumes_Å3": {"Ba": 24.5, "Ca": 11.6, "Mo": 12.6, "F": 14.6}}, "ground_state": {"method": "r²SCAN+U", "program": "our DFT code", "energy_above_hull_meV_per_atom": 24, "magnetic_order": "ferromagnetic", "kind_of_order_is_decided_in_this_method": false}, "notes_on_the_results": {"notes": ["The remaining notes are on the crystal's structure and ground state.", "The magnetic order is undecided, since the lowest states are too close to rank with confidence."]}, "run_times": {"this_property": ["Our DFT code, r²SCAN+U single point with Bader charges (40 atoms, 72 k-points, spin-polarised): 2.1 min on 16 vCPUs (Intel Xeon)."]}}